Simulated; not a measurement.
{"formula": "Na2Mn2SnS6", "space_group": "C2/m", "property": "magnetic ordering temperature, exchange couplings and magnons", "method": {"name": "r²SCAN linear response, with a classical Monte Carlo", "program": "The DFT code and UppASD 6.0.2"}, "notes": ["These values belong to the calculated collinear order, which may well not be the real one, and another order would have others.", "The spins are turned slightly, with all the electrons free to relax, and the energy is mapped on E = −Σ J e·e over pairs of unit vectors, so a positive J favours parallel spins.", "The model leaves out anisotropy, which can hold a collinear order against a small gain.", "The Curie–Weiss temperature is much rougher than an ordering temperature, and can have the wrong sign where couplings compete.", "A coupling's neighbours are the number of such pairs that an atom of its first site has, on average.", "With the same couplings, quantum spins S would have mean-field and Curie–Weiss temperatures (S + 1)/S times as large as these classical ones.", "The values leave out spin–orbit coupling.", "The remaining notes are on the crystal's structure and ground state.", "r²SCAN can choose the wrong magnetic order, or give one to a crystal that really has none."], "caution": "Some of these results are doubtful; see the notes after them.", "values": {"neel_temperature_K": null, "mean_field_temperature_K": null, "curie_weiss_temperature_K": -127, "model_keeps_the_order": false, "magnon_bandwidth_meV": null, "mean_spins_with_what_they_induce_μB": {"Mn": 3.94}, "chief_couplings": [{"pair": "Mn–Mn", "distance_Å": 3.48, "neighbours": 1, "spins": "opposed", "J_meV": -10.5}, {"pair": "Mn–Mn", "distance_Å": 3.74, "neighbours": 2, "spins": "opposed", "J_meV": -9.8}, {"pair": "Mn–Mn", "distance_Å": 6.2, "neighbours": 4, "spins": "parallel", "J_meV": -1.1}, {"pair": "Mn–Mn", "distance_Å": 7.04, "neighbours": 1, "spins": "opposed", "J_meV": -2.2}, {"pair": "Mn–Mn", "distance_Å": 7.04, "neighbours": 2, "spins": "parallel", "J_meV": 0.0}, {"pair": "Mn–Mn", "distance_Å": 7.44, "neighbours": 2, "spins": "opposed", "J_meV": 2.6}]}, "structure": {"cell": {"a": 6.578, "b": 10.52, "c": 7.125, "beta": 108.86}, "sites": [["Na", "4g", 0, 0.1719, 0], ["Mn", "4h", 0, 0.3347, 0.5], ["Sn", "2c", 0, 0, 0.5], ["S", "4i", 0.2828, 0, 0.3049], ["S", "8j", 0.2127, 0.1767, 0.7089]], "relaxed_in": "r²SCAN", "starting_structure": "a calculated one from the Alexandria database"}, "ground_state": {"method": "r²SCAN", "program": "dft", "energy_above_hull_meV_per_atom": 12, "magnetic_order": "antiferromagnetic"}, "notes_on_the_results": {"notes": ["In this calculation it is an insulator.", "All of one atom's couplings add up to: Mn +23.1 meV. In such a sum each counts as positive where it favours this order. The model fades them out between 7 and 14 Å, and each sum is of the faded ones, though the chief couplings are given whole. In the model, parallel spins lie 28 meV per spin above this order, with the structure held.", "Cooled in UppASD, the model ends in a spiral or canted state, 0.20 meV per spin below this order. That gain is 1.7% of the cooled state's energy. In that state the Mn–Mn pairs at 3.74 Å that are opposed in this order have a mean cosine of −0.77, and the Mn–Mn pairs at 7.44 Å that are opposed in this order have a mean cosine of −0.17.", "In a classical Monte Carlo (UppASD) the cooled state orders at 17 K, against 91 K in mean field. Since that state isn't the collinear order that was calculated, neither of its temperatures is given as a value. Couplings from small turns may not hold so far from the calculated order, so they suggest only that turning some spins would lower it. In one direction its order has next to no stiffness, since its layers or chains are hardly coupled or since couplings cancel, and a lone layer or chain of such spins never quite orders. So the Monte Carlo's figure is only an estimate: the temperature at which the order spreads across the finite sample that was simulated, or across one of its layers. Whether and where the real crystal orders would depend on its anisotropy and on quantum fluctuations, which are left out.", "The response is on a k-mesh of 50 points, with a smearing of 0.05 eV.", "For Cr, Mn, Fe and Ni, r²SCAN's couplings are usually too strong (judging by Alaei et al., arXiv:2504.15764). Classical spins order too low, which partly hides that in the temperature.", "The remaining notes are on the crystal's structure and ground state.", "Without a U, the gap in r²SCAN of a compound with moments on an open d shell can be several times too narrow."]}, "run_times": {"this_property": ["r²SCAN single point (22 atoms, 32 k-points, spin-polarised, light settings): 5 s on 16 vCPUs (Intel Xeon).", "r²SCAN single point with exchange couplings (22 atoms, 50 k-points, spin-polarised): 2.9 min on 16 vCPUs (Intel Xeon).", "UppASD, classical Heisenberg Monte Carlo temperature scan with the model's ground state (4 spins and 190 couplings per cell, supercells of some thousands of spins): 2.2 min on 2 vCPUs (Intel Xeon).", "Together these used 52 vCPU-minutes."]}}